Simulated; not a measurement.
{"subject": "A step of wet etching: the Si–O bond of SiF₃–OSi(OSiH₃)₃, attacked in water by H₃O⁺ (hydrolysis), with 3 further water molecules", "context": "The cluster is a free molecule that stands for one site of SiO₂, with no lattice to hold it. The etchant is met in acid baths. Clusters and etchants are crossed systematically, so this needn't be a workable etch, and one step's rate isn't a film's etch rate.", "cluster_smiles": "F[Si:1](F)(F)[O:2][Si](O[SiH3])(O[SiH3])O[SiH3]", "etchant_smiles": "[OH3+:3]", "numbered_atoms": "1 is the centre, 2 leaves it, and 3 or an atom like it attacks. Protons on N, O, S and halogens are free to move, so the names are of the starting forms.", "total_charge": 1, "method": {"search": "A learned potential (OrbMol-v2), with a correction for the solvent that we fitted to DFT, searched at random for the complexes, intermediates and saddles, with protons passing directly or by way of the other molecules. It kept only paths on which the named etchant breaks the named bond, though a water may bind the centre too, and which leave the cluster's other bonds whole. So an attack by another of the molecules, on another bond or on a capping group may be faster. Most of that search ran on a quicker network that we taught to copy the potential, which then refined the lowest. All structures are closed shells, so no path by way of radicals, or of the solid's own electrons and holes, was searched.", "structures_and_vibrations": "B3LYP-D4 in PySCF, in a C-PCM continuum of water with SMD's radii (but at least 2 Å for metals), then converged the lowest candidates, followed each saddle downhill to both its ends by relaxations in short steps, and gave the vibrations, by differences of its forces. Its basis is def2-SVP on H to F, and def2-TZVP on heavier atoms without the main groups' f functions, with diffuse functions on N, chalcogens and halogens. Every structure, vibration and energy here is from DFT or beyond. ", "energies": "Final energies are single points by PySCF, in the def2-TZVPD basis with density fitting, in SMD's continuum of water at 25 °C, with SMD18's radii for Br and I and at least 2 Å for each metal. Elements past Kr have def2's scalar-relativistic core potentials, and there is no other relativity, no spin–orbit coupling and no counterpoise correction. The second continuum is C-PCM, with 1.2 times the van der Waals radii (1.32 Å for H, and at least 2.4 Å for metals) and no surface tensions. The values in a vacuum are on the same structures. There most ions with two or more negative charges don't bind their last electrons, which only the basis holds in. CCSD(T) is a composite estimate of its basis limit in a vacuum, with ωB97M-V's solvation energy added: Hartree–Fock in quadruple zeta, MP2's correlation extrapolated from triple and quadruple zeta (both by PySCF), and Psi4's DLPNO-CCSD(T) less its local MP2 in triple zeta, with its normal cut-offs, but for a tight one on pairs and looser ones on triples. The bases are jun-cc-pV(n+d)Z for H, B to F and Al to Cl, cc-pwCVnZ for the d block, and aug-cc-pwCVnZ less its highest diffuse shell for the heavier p block, with core potentials from Cu on. The d block's outer cores and the heavier p block's d shells are correlated, and other cores are frozen. On 14 small reactions of ours, the local approximation was 0.014 eV (0.6% of their mean size) from canonical CCSD(T) on average, and at most 0.04 eV (3%), and bound every complex a little too weakly.", "charges_and_bond_orders": "Charges, Wiberg's bond orders (both in intrinsic atomic orbitals) and frontier levels are ωB97M-V's in SMD. Atoms are numbered by their lines in that point's own structure, and angles are in degrees.", "free_energies": "A free energy adds to each method's energy the zero-point and thermal terms of a rigid rotor and harmonic oscillator, with Grimme's free-rotor entropy for soft modes, at 1 mol/L. Each state is the lowest arrangement that was found for it, with no symmetry number or entropy of conformers, so values are for one bond. Changes of conformer and of hydrogen bonds, the moves of protons away from an intermediate's centre or within the reactants' and products' complexes, and a metal's uptake of water are all taken to be fast.", "barriers_and_rates": "The barrier is the largest rise in free energy along the path, from the separate reactants, their complex, or any intermediate that is reached before that rise's top. B3LYP-D4, with estimated thermal terms, judges which minima off the path are so reached. But where such a minimum seemed deep enough to raise the barrier, and its way in lay within about 30 kJ/mol of that top, ωB97M-V at 25 °C settles it for all methods. Every method's barrier is along the path that is lowest by ωB97M-V, which needn't be its own lowest. Rates are Eyring's, with no tunnelling or recrossing. The continuum is that of pure water at 25 °C at every temperature, which is a rough stand-in for a hot or concentrated bath, and its own entropy is counted in the energy. Bringing molecules together costs a gas's entropy here, so a barrier from the separate reactants probably grows too fast with temperature, by roughly 15 kJ/mol in 100 K, and these rates give no reliable activation energy."}, "known_errors": "These calculations missed their check against measurements, in every method. On 31 measured rates of molecules in water, ωB97M-V's barriers are 13 kJ/mol (17%) off on average, which is over a hundredfold in rate. It orders 49 of 53 clearly different pairs of molecules' rates rightly, but its differences are about as far off as the measured ones are large. Against 19 etch rates of Si, Ge and their compounds, each taken as one site's barrier, it's 27 kJ/mol (30%) off, and orders only 16 of 21 clear pairs rightly, so it doesn't predict selectivities. Its 22 activation energies are 30 kJ/mol (51%) too low on average. No molecule tested an oxidation, fluoride's attack on Si, or any bond of Si or Ge but Si–O, and nothing tested HfO₂, ZrO₂, a low-k film or any III–V compound but AlN. For Si–O bonds, ωB97M-V's barriers are 13 kJ/mol (19%) too high on average for four methylsiloxanes with H₃O⁺ and OH⁻, but 30 (30%) too low against six etch rates of silica. H₃O⁺ has to stay beside the bond, and one of its own few waters attacks, so its barrier is probably higher than in a bath. Water's own path also runs in such a bath, so a barrier above water's doesn't mean that this etchant slows the step. In our own tests, three new searches in place of the one, with an earlier and less thorough way of following them up, moved 102 barriers by 4 kJ/mol (6%) on average, 13 of them by over 10, and by at most 26. Converging and vibrating the structures again in a triple-zeta basis on every atom moved 21 smaller cases' barriers by 1.2 kJ/mol (1.4%) on average, and by at most 4. The forces leave out the grid's response. Adding it, on a finer grid, moved 34 structures' free energies by 0.3 kJ/mol on average (0.4% of a typical barrier), and by at most 3.", "separate_reactants": {"about": "The zero of every level is the cluster alone at 1 mol/L, and the etchant together with its waters at 1 mol/L, each in the continuum.", "cluster": {"centre": "Si2", "centre's_charge": 2.15, "centre's_neighbours": [{"atoms": "Si2–O5", "group": "O(Si), which leaves", "length_ang": 1.575, "bond_order": 0.79, "charge": -1.02, "hydrogen_bonds_accepted": 0}, {"atoms": "Si2–F1", "group": "F", "length_ang": 1.583, "bond_order": 0.67, "charge": -0.56, "hydrogen_bonds_accepted": 0, "angle_from_the_leaving_atom": 112}, {"atoms": "Si2–F3", "group": "F", "length_ang": 1.584, "bond_order": 0.66, "charge": -0.56, "hydrogen_bonds_accepted": 0, "angle_from_the_leaving_atom": 112}, {"atoms": "Si2–F4", "group": "F", "length_ang": 1.583, "bond_order": 0.67, "charge": -0.56, "hydrogen_bonds_accepted": 0, "angle_from_the_leaving_atom": 112}], "highest_filled_eV": -11.067, "lowest_empty_eV": 0.544}, "etchant_with_its_waters": {"molecules": "H₃O⁺ + 3 H₂O", "highest_filled_eV": -12.24, "imaginary_modes_counted_as_real_per_cm": ["30i"]}}, "mechanism": "associative: the centre takes a new group, and the bond breaks afterwards", "lowest_path_found": [{"point": "the reactants' complex", "molecules": "Si₅H₉O₄F₃ + H₃O⁺ + 3 H₂O", "energy_without_thermal_terms_by_ωB97M-V_kJ_per_mol": -33.5, "centre": "Si2", "centre's_charge": 2.13, "centre's_neighbours": [{"atoms": "Si2–O5", "group": "O(Si), which leaves", "length_ang": 1.578, "bond_order": 0.77, "charge": -1.01, "hydrogen_bonds_accepted": 0}, {"atoms": "Si2–F1", "group": "F", "length_ang": 1.58, "bond_order": 0.67, "charge": -0.56, "hydrogen_bonds_accepted": 0, "angle_from_the_leaving_atom": 114}, {"atoms": "Si2–F3", "group": "F", "length_ang": 1.582, "bond_order": 0.67, "charge": -0.56, "hydrogen_bonds_accepted": 0, "angle_from_the_leaving_atom": 114}, {"atoms": "Si2–F4", "group": "F", "length_ang": 1.591, "bond_order": 0.65, "charge": -0.57, "hydrogen_bonds_accepted": 0, "angle_from_the_leaving_atom": 109}]}, {"point": "saddle 1", "what": "Between the two ends of its descents, Si2–O14 forms.", "unstable_mode_per_cm": "147i", "that_mode_mostly_changes": ["Si2–O14"], "free_energy_at_25_C_kJ_per_mol": {"ωB97M-V": 57.3, "PBE0-D3(BJ)": 57.7, "r²SCAN-D4": 54.3, "LC-ωPBE-D3(BJ)": 61.6, "ωB97M-V in C-PCM": 66.9}, "energy_without_thermal_terms_by_ωB97M-V_kJ_per_mol": -25.3, "centre": "Si2", "centre's_charge": 2.09, "centre's_neighbours": [{"atoms": "Si2–O5", "group": "O(Si), which leaves", "length_ang": 1.603, "bond_order": 0.73, "charge": -1.01, "hydrogen_bonds_accepted": 0}, {"atoms": "Si2–F1", "group": "F", "length_ang": 1.593, "bond_order": 0.65, "charge": -0.57, "hydrogen_bonds_accepted": 0, "angle_from_the_leaving_atom": 119}, {"atoms": "Si2–F3", "group": "F", "length_ang": 1.623, "bond_order": 0.61, "charge": -0.59, "hydrogen_bonds_accepted": 0, "angle_from_the_leaving_atom": 101}, {"atoms": "Si2–F4", "group": "F", "length_ang": 1.596, "bond_order": 0.65, "charge": -0.57, "hydrogen_bonds_accepted": 0, "angle_from_the_leaving_atom": 119}, {"atoms": "Si2–O14", "group": "OH₂", "length_ang": 2.261, "bond_order": 0.22, "charge": -0.69, "hydrogen_bonds_accepted": 1, "angle_from_the_leaving_atom": 81}]}, {"point": "intermediate 1", "what": "an adduct", "molecules": "Si₅H₁₁O₅F₃ + H₃O⁺ + 2 H₂O", "free_energy_at_25_C_kJ_per_mol": {"ωB97M-V": 47.6, "PBE0-D3(BJ)": 47.6, "r²SCAN-D4": 44.6, "LC-ωPBE-D3(BJ)": 48.4, "ωB97M-V in C-PCM": 64.2}, "energy_without_thermal_terms_by_ωB97M-V_kJ_per_mol": -38.4, "centre": "Si2", "centre's_charge": 2.05, "centre's_neighbours": [{"atoms": "Si2–O5", "group": "O(Si), which leaves", "length_ang": 1.627, "bond_order": 0.69, "charge": -1.01, "hydrogen_bonds_accepted": 0}, {"atoms": "Si2–F1", "group": "F", "length_ang": 1.629, "bond_order": 0.6, "charge": -0.57, "hydrogen_bonds_accepted": 1, "angle_from_the_leaving_atom": 119}, {"atoms": "Si2–F3", "group": "F", "length_ang": 1.611, "bond_order": 0.63, "charge": -0.58, "hydrogen_bonds_accepted": 0, "angle_from_the_leaving_atom": 124}, {"atoms": "Si2–F4", "group": "F", "length_ang": 1.654, "bond_order": 0.57, "charge": -0.61, "hydrogen_bonds_accepted": 0, "angle_from_the_leaving_atom": 96}, {"atoms": "Si2–O15", "group": "OH₂", "length_ang": 1.911, "bond_order": 0.39, "charge": -0.69, "hydrogen_bonds_accepted": 0, "angle_from_the_leaving_atom": 85}]}, {"point": "saddle 2", "what": "Between the two ends of its descents, H29 moves from O16 to O14.", "unstable_mode_per_cm": "536i", "that_mode_mostly_changes": ["O16–H29", "O14–H29"], "free_energy_at_25_C_kJ_per_mol": {"ωB97M-V": 56.2, "PBE0-D3(BJ)": 55.2, "r²SCAN-D4": 46.7, "LC-ωPBE-D3(BJ)": 55.6, "ωB97M-V in C-PCM": 80.5}, "energy_without_thermal_terms_by_ωB97M-V_kJ_per_mol": -24.6, "note": "By ωB97M-V, with the thermal terms, it lies under a neighbouring minimum, and so is no barrier from that side.", "centre": "Si2", "centre's_charge": 2.03, "centre's_neighbours": [{"atoms": "Si2–O5", "group": "O(Si), which leaves", "length_ang": 1.642, "bond_order": 0.68, "charge": -1.02, "hydrogen_bonds_accepted": 0}, {"atoms": "Si2–F1", "group": "F", "length_ang": 1.622, "bond_order": 0.62, "charge": -0.59, "hydrogen_bonds_accepted": 0, "angle_from_the_leaving_atom": 121}, {"atoms": "Si2–F3", "group": "F", "length_ang": 1.621, "bond_order": 0.62, "charge": -0.59, "hydrogen_bonds_accepted": 0, "angle_from_the_leaving_atom": 122}, {"atoms": "Si2–F4", "group": "F", "length_ang": 1.677, "bond_order": 0.54, "charge": -0.6, "hydrogen_bonds_accepted": 0, "angle_from_the_leaving_atom": 94}, {"atoms": "Si2–O16", "group": "OH", "length_ang": 1.849, "bond_order": 0.45, "charge": -0.73, "hydrogen_bonds_accepted": 2, "angle_from_the_leaving_atom": 86}], "other_changing_bonds": [{"atoms": "O14–H29", "length_ang": 1.205, "bond_order": 0.42}, {"atoms": "O16–H29", "length_ang": 1.215, "bond_order": 0.41}], "other_imaginary_modes_counted_as_real_per_cm": ["18i"]}, {"point": "intermediate 2", "what": "an adduct", "molecules": "Si₅H₁₀O₅F₃⁻ + 2 H₃O⁺ + H₂O", "free_energy_at_25_C_kJ_per_mol": {"ωB97M-V": 57.1, "PBE0-D3(BJ)": 55.6, "r²SCAN-D4": 51.3, "LC-ωPBE-D3(BJ)": 55.2, "ωB97M-V in C-PCM": 88.8}, "energy_without_thermal_terms_by_ωB97M-V_kJ_per_mol": -34.5, "centre": "Si2", "centre's_charge": 2.02, "centre's_neighbours": [{"atoms": "Si2–O5", "group": "O(Si), which leaves", "length_ang": 1.65, "bond_order": 0.67, "charge": -1.01, "hydrogen_bonds_accepted": 0}, {"atoms": "Si2–F1", "group": "F", "length_ang": 1.737, "bond_order": 0.46, "charge": -0.59, "hydrogen_bonds_accepted": 1, "angle_from_the_leaving_atom": 90}, {"atoms": "Si2–F3", "group": "F", "length_ang": 1.69, "bond_order": 0.52, "charge": -0.62, "hydrogen_bonds_accepted": 0, "angle_from_the_leaving_atom": 94}, {"atoms": "Si2–F4", "group": "F", "length_ang": 1.625, "bond_order": 0.62, "charge": -0.59, "hydrogen_bonds_accepted": 0, "angle_from_the_leaving_atom": 118}, {"atoms": "Si2–O16", "group": "OH", "length_ang": 1.686, "bond_order": 0.65, "charge": -0.83, "hydrogen_bonds_accepted": 1, "angle_from_the_leaving_atom": 121}]}, {"point": "saddle 3", "what": "Between the two ends of its descents, H29 moves from O14 to O5.", "unstable_mode_per_cm": "192i", "that_mode_mostly_changes": ["O14–H29", "O5–H29"], "free_energy_at_25_C_kJ_per_mol": {"ωB97M-V": 61.0, "PBE0-D3(BJ)": 60.2, "r²SCAN-D4": 53.1, "LC-ωPBE-D3(BJ)": 59.6, "ωB97M-V in C-PCM": 79.8}, "energy_without_thermal_terms_by_ωB97M-V_kJ_per_mol": -16.8, "centre": "Si2", "centre's_charge": 2.04, "centre's_neighbours": [{"atoms": "Si2–O5", "group": "OH(Si), which leaves", "length_ang": 1.838, "bond_order": 0.44, "charge": -0.88, "hydrogen_bonds_accepted": 0}, {"atoms": "Si2–F1", "group": "F", "length_ang": 1.627, "bond_order": 0.59, "charge": -0.57, "hydrogen_bonds_accepted": 0, "angle_from_the_leaving_atom": 87}, {"atoms": "Si2–F3", "group": "F", "length_ang": 1.664, "bond_order": 0.56, "charge": -0.62, "hydrogen_bonds_accepted": 0, "angle_from_the_leaving_atom": 178}, {"atoms": "Si2–F4", "group": "F", "length_ang": 1.62, "bond_order": 0.61, "charge": -0.59, "hydrogen_bonds_accepted": 0, "angle_from_the_leaving_atom": 88}, {"atoms": "Si2–O16", "group": "OH", "length_ang": 1.664, "bond_order": 0.69, "charge": -0.84, "hydrogen_bonds_accepted": 1, "angle_from_the_leaving_atom": 88}], "other_changing_bonds": [{"atoms": "O5–H29", "length_ang": 1.137, "bond_order": 0.48}, {"atoms": "O14–H29", "length_ang": 1.297, "bond_order": 0.34}]}, {"point": "intermediate 3", "what": "an adduct", "molecules": "Si₅H₁₁O₅F₃ + H₃O⁺ + 2 H₂O", "free_energy_at_25_C_kJ_per_mol": {"ωB97M-V": 55.8, "PBE0-D3(BJ)": 55.6, "r²SCAN-D4": 49.0, "ωB97M-V in C-PCM": 74.4}, "energy_without_thermal_terms_by_ωB97M-V_kJ_per_mol": -21.9, "centre": "Si2", "centre's_charge": 2.04, "centre's_neighbours": [{"atoms": "Si2–O5", "group": "OH(Si), which leaves", "length_ang": 1.842, "bond_order": 0.43, "charge": -0.88, "hydrogen_bonds_accepted": 0}, {"atoms": "Si2–F1", "group": "F", "length_ang": 1.618, "bond_order": 0.62, "charge": -0.59, "hydrogen_bonds_accepted": 0, "angle_from_the_leaving_atom": 88}, {"atoms": "Si2–F3", "group": "F", "length_ang": 1.66, "bond_order": 0.57, "charge": -0.62, "hydrogen_bonds_accepted": 0, "angle_from_the_leaving_atom": 178}, {"atoms": "Si2–F4", "group": "F", "length_ang": 1.63, "bond_order": 0.59, "charge": -0.57, "hydrogen_bonds_accepted": 0, "angle_from_the_leaving_atom": 87}, {"atoms": "Si2–O16", "group": "OH", "length_ang": 1.662, "bond_order": 0.69, "charge": -0.85, "hydrogen_bonds_accepted": 1, "angle_from_the_leaving_atom": 88}]}, {"point": "saddle 4", "what": "Between the two ends of its descents, Si2–O5 breaks.", "unstable_mode_per_cm": "74i", "that_mode_mostly_changes": ["Si2–O5"], "free_energy_at_25_C_kJ_per_mol": {"ωB97M-V": 64.0, "PBE0-D3(BJ)": 67.9, "r²SCAN-D4": 63.7, "LC-ωPBE-D3(BJ)": 67.0, "ωB97M-V in C-PCM": 83.6}, "energy_without_thermal_terms_by_ωB97M-V_kJ_per_mol": -20.3, "centre": "Si2", "centre's_charge": 2.05, "centre's_neighbours": [{"atoms": "Si2–O5", "group": "OH(Si), which leaves", "length_ang": 2.116, "bond_order": 0.27, "charge": -0.85, "hydrogen_bonds_accepted": 0}, {"atoms": "Si2–F1", "group": "F", "length_ang": 1.634, "bond_order": 0.59, "charge": -0.61, "hydrogen_bonds_accepted": 0, "angle_from_the_leaving_atom": 174}, {"atoms": "Si2–F3", "group": "F", "length_ang": 1.615, "bond_order": 0.6, "charge": -0.57, "hydrogen_bonds_accepted": 0, "angle_from_the_leaving_atom": 81}, {"atoms": "Si2–F4", "group": "F", "length_ang": 1.608, "bond_order": 0.63, "charge": -0.58, "hydrogen_bonds_accepted": 0, "angle_from_the_leaving_atom": 82}, {"atoms": "Si2–O15", "group": "OH", "length_ang": 1.612, "bond_order": 0.81, "charge": -0.91, "hydrogen_bonds_accepted": 0, "angle_from_the_leaving_atom": 88}]}, {"point": "the products' complex", "molecules": "Si₄H₁₀O₄ + SiHOF₃ + H₃O⁺ + 2 H₂O", "energy_without_thermal_terms_by_ωB97M-V_kJ_per_mol": -21.0, "centre": "Si2", "centre's_charge": 2.13, "centre's_neighbours": [{"atoms": "Si2–O5", "group": "OH(Si), which leaves", "length_ang": 4.45, "bond_order": 0, "charge": -0.87, "hydrogen_bonds_accepted": 1}, {"atoms": "Si2–F1", "group": "F", "length_ang": 1.585, "bond_order": 0.66, "charge": -0.56, "hydrogen_bonds_accepted": 0}, {"atoms": "Si2–F3", "group": "F", "length_ang": 1.584, "bond_order": 0.66, "charge": -0.56, "hydrogen_bonds_accepted": 0}, {"atoms": "Si2–F4", "group": "F", "length_ang": 1.588, "bond_order": 0.66, "charge": -0.57, "hydrogen_bonds_accepted": 0}, {"atoms": "Si2–O15", "group": "OH", "length_ang": 1.588, "bond_order": 0.83, "charge": -0.9, "hydrogen_bonds_accepted": 1}], "imaginary_modes_counted_as_real_per_cm": ["16i"]}], "barrier": {"range_over_the_methods_kJ_per_mol": 25.1, "that_range_as_percent_of_ωB97M-V's_barrier": 39, "by_ωB97M-V_it_runs": "from the separate reactants to saddle 4", "its_parts_by_ωB97M-V_kJ_per_mol": {"energy_in_a_vacuum": 80.1, "the_continuum": -100.4, "zero_point_energy": 16.1, "thermal_enthalpy": -8.0, "minus_T_times_entropy": 76.2}, "the_same_rise_by_the_structures'_B3LYP-D4_kJ_per_mol": 63.4}, "rates": [{"celsius": 25, "barrier_by_ωB97M-V_kJ_per_mol": 64.0, "log10_of_the_rate_per_second_with_1_mol_per_L_of_etchant": {"ωB97M-V": 1.6, "PBE0-D3(BJ)": 0.9, "r²SCAN-D4": 1.6, "LC-ωPBE-D3(BJ)": 1.1, "ωB97M-V in C-PCM": -2.8}, "log10_of_the_dilute_rate_constant_from_the_separate_reactants_by_ωB97M-V_L_per_mol_s": 1.6}, {"celsius": 80, "barrier_by_ωB97M-V_kJ_per_mol": 77.1, "log10_of_the_rate_per_second_with_1_mol_per_L_of_etchant": {"ωB97M-V": 1.5, "PBE0-D3(BJ)": 0.9, "r²SCAN-D4": 1.5, "LC-ωPBE-D3(BJ)": 1.0, "ωB97M-V in C-PCM": -2.3}}, {"celsius": 160, "barrier_by_ωB97M-V_kJ_per_mol": 95.8, "log10_of_the_rate_per_second_with_1_mol_per_L_of_etchant": {"ωB97M-V": 1.4, "PBE0-D3(BJ)": 0.9, "r²SCAN-D4": 1.4, "LC-ωPBE-D3(BJ)": 1.0, "ωB97M-V in C-PCM": -1.7}}], "net_reaction": {"about": "That bond's reaction with the neutral reagent, between separate molecules in the continuum with no explicit water, each at 1 mol/L but for water, which is pure. Against eight measured equilibria, ωB97M-V's net reactions are 28 kJ/mol (109%) too favourable for the four in which HF replaces a borate's OH, and 6 (47%) off on average for the rest.", "smiles": "F[Si](F)(F)O[Si](O[SiH3])(O[SiH3])O[SiH3] + O >> O[Si](F)(F)F + O[Si](O[SiH3])(O[SiH3])O[SiH3]", "free_energy_at_25_C_kJ_per_mol": {"ωB97M-V": -4.7, "PBE0-D3(BJ)": -3.5, "r²SCAN-D4": -4.8, "LC-ωPBE-D3(BJ)": -1.3, "CCSD(T)": -3.1, "ωB97M-V in C-PCM": -4.5}, "energy_without_thermal_terms_by_ωB97M-V_kJ_per_mol": 16.9}, "starts_in_the_search": 9778, "series": ["SiF₃ bound to another Si through O, in which what changes is the group that leaves", "SiF₃–OSi(OSiH₃)₃ with each etchant"], "structures_ang": {"the separate cluster": ["F -1.234 0.571 3.240", "Si 0.135 0.261 2.510", "F 1.061 1.532 2.694", "F 0.820 -0.930 3.297", "O -0.087 -0.101 0.993", "Si -0.043 -0.088 -0.649", "O -0.627 1.321 -1.163", "Si -1.271 2.797 -0.791", "O 1.485 -0.266 -1.119", "Si 3.072 -0.450 -0.695", "O -0.945 -1.302 -1.184", "Si -1.932 -2.596 -0.898", "H -2.650 2.862 -1.323", "H -0.432 3.845 -1.413", "H -1.283 2.957 0.684", "H 3.536 -1.778 -1.153", "H 3.189 -0.346 0.780", "H 3.858 0.620 -1.348", "H -3.249 -2.328 -1.519", "H -2.084 -2.783 0.564", "H -1.317 -3.797 -1.507"], "the reactants' complex": ["F -1.745 -3.165 -0.134", "Si -0.437 -2.740 0.645", "F -0.670 -2.909 2.201", "F 0.641 -3.847 0.270", "O 0.113 -1.318 0.236", "Si 1.001 0.035 0.070", "O 0.339 1.221 0.959", "Si 0.291 1.761 2.538", "O 2.508 -0.239 0.547", "Si 3.713 -1.206 1.136", "O 0.932 0.447 -1.493", "Si 1.590 1.530 -2.579", "O -1.607 2.473 -0.805", "O -2.831 0.224 -0.988", "O -2.611 -0.908 1.329", "O -1.314 -1.064 -2.614", "H 1.553 1.393 3.216", "H -0.864 1.123 3.210", "H 0.118 3.228 2.489", "H 4.440 -0.449 2.178", "H 4.624 -1.559 0.024", "H 3.107 -2.429 1.712", "H 0.677 1.574 -3.739", "H 1.696 2.857 -1.934", "H 2.929 1.045 -2.984", "H -0.901 2.271 -0.161", "H -2.123 3.192 -0.407", "H -2.403 -0.284 2.043", "H -2.766 -0.219 -0.072", "H -2.391 1.148 -0.912", "H -0.445 -0.672 -2.404", "H -3.419 -1.362 1.618", "H -2.265 -0.318 -1.651", "H -1.481 -0.832 -3.541"], "saddle 1": ["F -1.171 -3.462 -0.838", "Si -0.725 -2.080 -1.494", "F -2.126 -1.702 -2.220", "F 0.175 -2.219 -2.805", "O -0.512 -0.811 -0.538", "Si -0.589 0.772 -0.202", "O -1.938 1.452 -0.735", "Si -3.312 1.548 -1.652", "O -0.513 0.924 1.423", "Si -1.498 1.612 2.594", "O 0.720 1.469 -0.860", "Si 1.162 2.895 -1.603", "O 2.778 -0.501 -0.118", "O 1.211 -2.714 -0.512", "O 1.724 -0.494 2.268", "O 0.767 -2.792 2.205", "H -2.963 1.355 -3.077", "H -3.886 2.895 -1.442", "H -4.267 0.508 -1.209", "H -2.844 1.003 2.513", "H -0.856 1.313 3.890", "H -1.576 3.071 2.363", "H 0.328 3.093 -2.810", "H 0.969 4.018 -0.659", "H 2.588 2.755 -1.966", "H 1.870 -1.974 -0.472", "H 3.730 -0.434 -0.298", "H 2.356 0.253 -0.574", "H 0.903 -2.977 1.245", "H 1.663 -3.462 -0.936", "H 0.947 0.098 2.103", "H 2.271 -0.464 1.414", "H 1.282 -3.461 2.685", "H 1.331 -1.483 2.319"], "intermediate 1": ["F -1.160 1.515 2.473", "Si -0.503 2.225 1.162", "F -0.362 3.829 1.222", "F -1.952 2.287 0.368", "O 0.259 1.297 0.065", "Si 0.093 0.100 -1.009", "O 0.284 0.649 -2.507", "Si 0.436 1.925 -3.548", "O 1.223 -1.011 -0.650", "Si 1.827 -2.445 -1.250", "O -1.372 -0.602 -0.858", "Si -2.914 -0.348 -1.453", "O -1.337 -2.452 1.291", "O 2.068 -0.291 2.014", "O 1.164 2.204 2.096", "O -0.173 -1.108 3.035", "H 1.730 1.797 -4.255", "H 0.393 3.190 -2.779", "H -0.682 1.873 -4.515", "H 0.719 -3.417 -1.385", "H 2.455 -2.195 -2.567", "H 2.827 -2.921 -0.272", "H -3.280 -1.526 -2.270", "H -3.831 -0.219 -0.302", "H -2.920 0.877 -2.282", "H -0.855 -3.263 1.060", "H -0.656 -1.701 2.292", "H -1.353 -1.908 0.475", "H 2.047 -0.570 1.075", "H 2.926 -0.567 2.375", "H 1.206 2.599 2.985", "H 1.608 1.304 2.133", "H 0.751 -0.863 2.684", "H -0.667 -0.265 3.097"], "saddle 2": ["F -2.831 -1.182 1.438", "Si -1.230 -1.390 1.279", "F -0.610 -2.716 1.977", "F -0.918 -0.465 2.642", "O -0.347 -0.421 0.291", "Si 0.474 0.972 0.436", "O 1.742 0.807 1.419", "Si 2.368 0.198 2.820", "O -0.483 2.174 0.931", "Si -1.377 2.811 2.166", "O 1.016 1.336 -1.062", "Si 1.836 2.605 -1.773", "O 0.304 -0.716 -2.826", "O -2.267 -1.252 -2.210", "O 0.698 -2.838 -1.531", "O -1.547 -2.421 -0.223", "H 1.722 0.845 3.985", "H 2.152 -1.266 2.867", "H 3.818 0.495 2.818", "H -1.569 4.248 1.872", "H -0.655 2.648 3.448", "H -2.691 2.131 2.229", "H 3.127 2.803 -1.077", "H 2.051 2.221 -3.184", "H 1.013 3.831 -1.681", "H 0.621 -1.989 -2.138", "H 0.686 -0.591 -3.710", "H 0.606 0.038 -2.269", "H -1.973 -1.829 -1.194", "H -1.401 -0.930 -2.581", "H 0.700 -3.634 -2.095", "H -0.148 -2.843 -0.976", "H -2.798 -0.463 -2.005", "H -2.090 -3.216 -0.081"], "intermediate 2": ["F 2.026 -1.876 -1.011", "Si 1.755 -1.424 0.644", "F 1.494 -1.096 2.282", "F 3.319 -1.756 0.938", "O 1.373 0.107 0.163", "Si 0.307 1.260 0.549", "O -1.196 0.595 0.514", "Si -2.375 0.249 1.644", "O 0.562 1.881 2.014", "Si 1.400 1.856 3.437", "O 0.385 2.430 -0.555", "Si -0.131 3.087 -1.976", "O -1.511 -0.709 -1.918", "O 0.814 -0.773 -2.946", "O -1.091 -3.137 -1.104", "O 0.583 -2.636 0.687", "H -3.439 -0.481 0.923", "H -2.899 1.512 2.213", "H -1.796 -0.592 2.715", "H 0.747 0.928 4.386", "H 2.805 1.458 3.199", "H 1.359 3.232 3.985", "H 0.507 2.366 -3.104", "H 0.271 4.510 -1.992", "H -1.604 2.966 -2.076", "H -1.527 -0.172 -1.091", "H -0.150 -0.649 -2.597", "H -2.286 -0.454 -2.446", "H 1.351 -1.176 -2.189", "H 1.189 0.102 -3.160", "H -0.356 -2.969 -0.372", "H -0.697 -3.661 -1.827", "H -1.345 -2.226 -1.480", "H 0.155 -2.754 1.550"], "saddle 3": ["F -2.884 -0.138 0.013", "Si -2.213 -0.225 -1.466", "F -3.670 0.108 -2.197", "F -2.114 -1.677 -2.178", "O -0.627 -0.612 -0.621", "Si -0.205 -0.363 0.972", "O -0.519 1.162 1.349", "Si -0.121 2.731 1.668", "O 1.393 -0.663 1.043", "Si 2.408 -1.762 1.789", "O -0.969 -1.395 1.934", "Si -2.366 -2.113 2.454", "O 0.737 2.323 -1.755", "O 1.127 -1.467 -2.075", "O 2.579 0.676 -1.200", "O -1.454 1.081 -2.162", "H 1.329 2.930 1.445", "H -0.462 3.019 3.080", "H -0.907 3.604 0.770", "H 3.767 -1.478 1.283", "H 1.990 -3.136 1.431", "H 2.341 -1.570 3.255", "H -3.314 -1.080 2.926", "H -2.962 -2.894 1.347", "H -1.997 -3.013 3.569", "H 0.949 2.824 -2.563", "H -0.128 1.789 -1.920", "H 1.521 1.674 -1.549", "H 0.174 -1.026 -1.313", "H 0.844 -1.507 -3.004", "H 1.830 -0.776 -2.023", "H 3.493 0.998 -1.249", "H 2.432 0.375 -0.281", "H -2.001 1.604 -2.771"], "intermediate 3": ["F -0.923 -2.866 1.383", "Si 0.420 -2.394 0.613", "F 1.186 -3.835 0.916", "F 1.548 -1.563 1.445", "O -0.405 -0.772 0.326", "Si 0.167 0.767 0.630", "O 0.269 1.022 2.212", "Si 0.696 0.533 3.734", "O -0.942 1.765 -0.007", "Si -2.102 2.842 0.528", "O 1.566 0.967 -0.128", "Si 3.188 0.676 -0.260", "O -1.501 0.735 -2.656", "O -2.604 -0.871 -0.730", "O 0.390 -0.916 -2.994", "O 0.523 -2.554 -1.038", "H 2.169 0.418 3.823", "H 0.206 1.564 4.675", "H 0.060 -0.771 4.028", "H -1.434 4.028 1.107", "H -2.950 2.181 1.544", "H -2.899 3.216 -0.659", "H 3.764 1.759 -1.086", "H 3.805 0.672 1.086", "H 3.391 -0.632 -0.923", "H -0.365 -0.214 -2.872", "H -1.793 1.229 -3.439", "H -1.267 1.395 -1.974", "H -2.866 -1.777 -0.964", "H -2.470 -0.390 -1.580", "H 0.431 -1.540 -2.179", "H 1.242 -0.446 -3.062", "H -1.415 -0.847 -0.143", "H 0.916 -3.383 -1.358"], "saddle 4": ["F 3.722 1.635 -1.668", "Si 2.274 0.963 -1.319", "F 1.774 2.160 -0.357", "F 1.723 0.994 -2.828", "O 0.307 0.282 -0.944", "Si -0.715 0.722 0.286", "O -1.195 2.243 0.095", "Si -0.979 3.747 -0.560", "O -1.963 -0.289 0.242", "Si -3.031 -1.309 0.982", "O 0.106 0.541 1.676", "Si 0.898 1.396 2.865", "O 1.327 -2.047 0.973", "O -0.501 -1.672 -2.530", "O 2.822 -0.410 -0.676", "O -0.029 -3.398 -0.682", "H -0.067 4.534 0.299", "H -2.308 4.395 -0.614", "H -0.419 3.620 -1.924", "H -2.811 -1.278 2.446", "H -4.404 -0.862 0.657", "H -2.806 -2.678 0.463", "H 0.417 0.897 4.171", "H 2.350 1.148 2.725", "H 0.599 2.837 2.715", "H 0.842 -1.409 1.531", "H 1.870 -2.580 1.577", "H -0.007 -0.420 -1.586", "H 0.025 -1.802 -3.337", "H -1.426 -1.603 -2.820", "H 2.241 -1.013 -0.159", "H 0.485 -2.862 0.044", "H -0.261 -2.756 -1.445", "H -0.862 -3.727 -0.296"], "the products' complex": ["F 0.644 -0.148 2.939", "Si 1.555 1.070 2.494", "F 2.906 0.487 1.905", "F 1.955 1.817 3.837", "O -1.249 0.509 -0.917", "Si -0.652 -0.952 -0.455", "O 0.950 -0.838 -0.225", "Si 2.443 -1.250 -0.802", "O -0.949 -1.967 -1.674", "Si -1.319 -3.470 -2.244", "O -1.358 -1.443 0.902", "Si -2.238 -1.446 2.291", "O 1.890 2.768 -1.047", "O -1.669 2.328 1.033", "O 0.875 2.040 1.437", "O 0.069 2.019 -2.542", "H 2.287 -2.041 -2.046", "H 3.148 -2.056 0.220", "H 3.203 -0.013 -1.090", "H -2.322 -4.106 -1.357", "H -1.871 -3.315 -3.609", "H -0.091 -4.297 -2.285", "H -3.551 -2.074 2.015", "H -1.515 -2.230 3.316", "H -2.442 -0.055 2.758", "H 0.897 2.338 -1.926", "H -0.121 2.192 1.346", "H 2.701 2.252 -1.192", "H -1.950 3.217 0.761", "H -2.252 2.074 1.769", "H -1.493 1.165 -0.212", "H 1.589 2.532 -0.139", "H -0.490 1.388 -1.967", "H 0.418 1.507 -3.294"]}, "run_times": ["search by a learned potential (OrbMol-v2) plus a model of solvation (34 atoms): 773 s on 32 vCPUs (AMD EPYC).", "convergence of saddles, with the descents to their ends, by B3LYP-D4 in C-PCM water, in PySCF, 4 runs (34 atoms): 1,369 to 2,206 s each on 16 vCPUs (AMD EPYC, Intel Xeon).", "relaxation of the lowest candidates by B3LYP-D4 in C-PCM water, in PySCF, 5 runs (34 atoms): 875 to 1,094 s each on 16 vCPUs (AMD EPYC).", "vibrations by B3LYP-D4 in C-PCM water, in PySCF, 18 runs (34 atoms): 669 to 1,168 s each on 32 vCPUs (AMD EPYC, Intel Xeon).", "search by a learned potential (OrbMol-v2) plus a model of solvation, 3 runs (13 to 21 atoms): 181 to 310 s each on 16 vCPUs (AMD EPYC).", "relaxation of the lowest candidates by B3LYP-D4 in C-PCM water, in PySCF, 2 runs (18 to 21 atoms): 395 to 678 s each on 8 vCPUs (AMD EPYC, Intel Xeon).", "vibrations by B3LYP-D4 in C-PCM water, in PySCF, 2 runs (18 to 21 atoms): 315 to 493 s each on 16 vCPUs (AMD EPYC).", "relaxation of the lowest candidates by B3LYP-D4 in C-PCM water, in PySCF, 3 runs (3 to 13 atoms): 16 to 107 s each on 4 vCPUs (AMD EPYC).", "vibrations by B3LYP-D4 in C-PCM water, in PySCF, 3 runs (3 to 13 atoms): 7 to 149 s each on 4 vCPUs (AMD EPYC, Intel Xeon).", "search by a learned potential (OrbMol-v2) plus a model of solvation, 2 runs (3 to 6 atoms): 10 to 93 s each on 4 vCPUs (AMD EPYC).", "def2-TZVPD single points in PySCF, in four functionals in SMD water, and in ωB97M-V also in C-PCM and a vacuum, 9 runs (34 atoms): 1,009 to 1,256 s each on 8 vCPUs (AMD EPYC).", "def2-TZVPD single points in PySCF, in four functionals in SMD water, and in ωB97M-V also in C-PCM and a vacuum, 5 runs (3 to 21 atoms): 18 to 788 s each on 4 vCPUs (AMD EPYC, Intel Xeon)."]}